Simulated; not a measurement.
{"material": "Zn(0001) on TiO₂(001) (anatase structure)", "family": "metal films on oxides and halides", "design": {"metal": "Zn(0001)", "substrate": "anatase(001)"}, "interface": "Zn(0001) on TiO₂(001) (anatase structure)", "metal_structure": "hcp", "model": "A clean film on a clean face, at 0 K. It is strained to a common cell with at least six of its atoms to a layer, and never to a smaller one or a multiple of that, even where the two lattices match, so it usually meets the face at many different sites. The work of adhesion is the work to part them, or twice the metal's surface energy if that is less. The contact angle follows from it by the Young–Dupré equation.", "method": "r²SCAN+rVV10 with PAW at 450 eV, in the DFT code. The learned potential PET-MAD searched for the face's reconstruction and the film's placing, and DFT relaxed the lowest that it found, with the ceramic's lower half held and the film's outer layers rigid. There is no dipole correction. Each material's crystal and surface energy, and an insulator's band edges, were calculated once beforehand, and aren't among this design's timed runs.", "check_against_measurements": {"summary": "The work of adhesion was compared with published wetting, mostly read at second hand (Harding 1970, Ogino 1973, Li 1992, Gladkikh 2015, and others). Nearly all is of liquid drops, whose works were divided by 0.78, the median ratio of the liquids' measured tensions to the calculated surface energies. On 46 pairs, changes were 0.73 J/m² off, against 0.84 for predicting none, but changes of substrate alone were no better than predicting none, and Fe, Co and Ni on silica came out about 1 J/m² too low. So the least change is supported only for a change of metal. A single contact angle, fitted to all pairs, does better, at 0.60. Pairs that reacted in the laboratory were left out, though some are allowed here, such as Ti on MgO. The angle was not scored, and the height and the barrier are unchecked. Three pairs that were found later, on Y₂O₃ and BaTiO₃, were missed by 0.4 to 0.6 J/m², and leave those figures nearly as they are. Only 16 of the listed crystals were compared, so the rest are unchecked, as are films of Sb, Bi and compounds.", "properties": {"work of adhesion": {"bar": "missed, with an error in a change of 0.73 J/m² where at most 0.45 was allowed, and 73% of signs right where 80% were needed", "least_change_taken_as_resolved": "0.8 J/m²"}}, "failed": {"a work of adhesion's change between two substrates": "an error in a change of 0.68 J/m², against a bar of 0.45 and 0.60 for predicting no change"}}, "warnings": ["A barrier below about 1 eV may be no barrier at all, since r²SCAN's Fermi level stops near its own conduction edge, which lies up to 0.8 eV below HSE06's.", "There is no Hubbard U, and no spin unless the metal is a magnet, so electrons that pass to the oxide's cations are poorly described."], "work_of_adhesion_J_per_m2": 0.62, "work_to_part_J_per_m2": 0.62, "work_to_part_before_sides_relax_J_per_m2": 0.94, "work_to_part_by_PET_MAD_J_per_m2": 0.47, "given_back_as_sides_relax_J_per_m2": {"film": 0.21, "ceramic": 0.11}, "contact_angle_degrees": 86, "metal_surface_energy_J_per_m2": 0.58, "ceramic_surface_energy_mean_of_both_faces_J_per_m2": 1.35, "first_layer_above_highest_ceramic_atom_angstrom": 2.42, "first_layer_to_nearest_ceramic_atom": {"Zn–O": {"least_angstrom": 2.08, "mean_angstrom": 2.89, "film_atoms": 12, "film_atoms_near_the_least": 4, "near_means_within_angstrom": 0.35}, "Zn–Ti": {"least_angstrom": 2.93, "mean_angstrom": 3.34, "film_atoms": 12, "film_atoms_near_the_least": 6, "near_means_within_angstrom": 0.35}}, "in_the_top_angstrom_of_a_cell_of_the_bare_face": "2 O and 1 Ti", "area_angstrom2": 71.3, "film_principal_strains": [0.02, -0.0185], "angle_as_laid_between_film_shortest_in_plane_bond_and_face_shortest_repeat_degrees": 14.0, "k_mesh": [5, 2, 1], "electron_barrier_with_HSE06_edges_eV": 0.07, "ceramic_HSE06_gap_on_its_mesh_eV": 3.67, "barrier_range_over_the_middle_atoms_eV": 0.46, "barrier_definition": "The bulk's HSE06 conduction edge, lined up on the electrostatic potential at the slab's middle atoms, less the slab's r²SCAN+rVV10 Fermi level. The range is the span of those atoms' line-ups. That span is between single sites of a thin, relaxed slab, and isn't the mean's error. In 173 test designs the innermost atoms alone moved the mean by at most about 0.25 eV.", "bulk_HSE06_and_r2SCAN_edges_seconds_on_16_CPUs": 140, "structure_relaxed_by_PET_MAD": {"cell_angstrom": [[3.776, 3.776, 0.0], [-7.551, 11.327, 0.0], [0.0, 0.0, 28.998]], "elements": ["O", "O", "O", "O", "O", "Ti", "Ti", "Ti", "Ti", "Ti", "O", "O", "O", "O", "O", "O", "O", "O", "O", "O", "Ti", "Ti", "Ti", "Ti", "Ti", "O", "O", "O", "O", "O", "O", "O", "O", "O", "O", "Ti", "Ti", "Ti", "Ti", "Ti", "O", "O", "O", "O", "O", "O", "O", "O", "O", "O", "Ti", "Ti", "Ti", "Ti", "Ti", "O", "O", "O", "O", "O", "Zn", "Zn", "Zn", "Zn", "Zn", "Zn", "Zn", "Zn", "Zn", "Zn", "Zn", "Zn", "Zn", "Zn", "Zn", "Zn", "Zn", "Zn", "Zn", "Zn", "Zn", "Zn", "Zn", "Zn", "Zn", "Zn", "Zn", "Zn", "Zn", "Zn", "Zn", "Zn", "Zn", "Zn", "Zn", "Zn", "Zn", "Zn", "Zn", "Zn", "Zn", "Zn", "Zn", "Zn", "Zn", "Zn", "Zn", "Zn"], "positions_angstrom": [[-3.775, 9.238, 5.5], [-3.775, 13.013, 5.5], [0.001, 1.686, 5.5], [0.001, 5.462, 5.5], [0.001, 9.238, 5.5], [-3.775, 7.588, 6.056], [-3.775, 11.364, 6.056], [0.001, 0.037, 6.056], [0.001, 3.813, 6.056], [0.001, 7.588, 6.056], [-1.887, 7.357, 6.418], [-1.887, 11.133, 6.418], [-5.663, 11.133, 6.418], [1.888, 3.582, 6.418], [-1.887, 3.582, 6.418], [-3.775, 7.643, 7.98], [-3.775, 11.419, 7.98], [0.0, 0.092, 7.98], [0.0, 3.867, 7.98], [0.0, 7.643, 7.98], [-1.887, 7.518, 8.373], [-1.887, 11.294, 8.373], [-5.662, 11.294, 8.373], [1.889, 3.743, 8.373], [-1.887, 3.743, 8.373], [-1.888, 9.439, 8.784], [-5.664, 9.439, 8.784], [1.888, 1.888, 8.784], [1.888, 5.664, 8.784], [-1.888, 5.664, 8.784], [-1.892, 7.556, 10.383], [-1.902, 11.325, 10.378], [-5.658, 11.322, 10.379], [1.862, 3.769, 10.37], [-1.893, 3.777, 10.387], [-1.88, 9.403, 10.752], [-5.681, 9.404, 10.749], [-5.674, 13.181, 10.74], [1.878, 5.622, 10.74], [-1.889, 5.626, 10.754], [-3.781, 9.49, 11.184], [-3.783, 13.282, 11.182], [-0.011, 1.919, 11.138], [-0.008, 5.732, 11.178], [-3.777, 5.731, 11.178], [-1.885, 9.357, 12.765], [-5.686, 9.292, 12.745], [-5.674, 13.117, 12.725], [1.88, 5.468, 12.72], [-1.884, 5.6, 12.757], [-3.791, 9.444, 13.075], [-3.792, 13.235, 13.099], [-0.016, 1.893, 13.062], [0.004, 5.698, 13.094], [-3.776, 5.786, 13.096], [-3.776, 7.512, 13.569], [-3.87, 11.225, 13.658], [-3.753, 14.996, 13.657], [-0.061, 3.639, 13.599], [0.099, 7.44, 13.637], [-0.283, 3.19, 15.646], [1.618, 5.109, 16.232], [-0.952, 5.542, 16.426], [0.855, 7.526, 15.574], [-1.544, 8.11, 16.438], [-3.432, 6.202, 16.395], [-4.06, 8.788, 16.42], [-2.163, 10.646, 16.452], [-4.571, 11.248, 15.612], [-2.795, 13.188, 16.432], [-5.423, 13.63, 16.276], [-7.244, 11.798, 15.662], [0.227, 4.49, 18.634], [2.128, 6.395, 18.736], [-0.373, 7.022, 18.686], [-2.299, 5.119, 18.786], [-1.047, 9.546, 18.802], [-2.95, 7.658, 18.759], [-3.584, 10.209, 18.796], [-1.705, 12.11, 18.758], [-4.228, 12.73, 18.758], [-6.084, 10.862, 18.723], [-4.768, 15.247, 18.265], [-6.711, 13.344, 18.782], [-0.222, 3.058, 21.128], [1.666, 4.945, 21.128], [-0.851, 5.575, 21.128], [1.036, 7.462, 21.128], [-1.481, 8.092, 21.128], [-3.368, 6.204, 21.128], [-3.998, 8.721, 21.128], [-2.11, 10.609, 21.128], [-4.627, 11.238, 21.128], [-2.739, 13.126, 21.128], [-5.256, 13.755, 21.128], [-7.144, 11.867, 21.128], [0.198, 4.526, 23.498], [2.085, 6.414, 23.498], [-0.432, 7.043, 23.498], [-2.32, 5.155, 23.498], [-1.061, 9.56, 23.498], [-2.949, 7.672, 23.498], [-3.578, 10.189, 23.498], [-1.69, 12.077, 23.498], [-4.208, 12.706, 23.498], [-6.095, 10.818, 23.498], [-4.837, 15.224, 23.498], [-6.725, 13.336, 23.498]]}, "structure_relaxed_by_DFT": {"cell_angstrom": [[3.776, 3.776, 0.0], [-7.551, 11.327, 0.0], [0.0, 0.0, 28.998]], "elements": ["O", "O", "O", "O", "O", "Ti", "Ti", "Ti", "Ti", "Ti", "O", "O", "O", "O", "O", "O", "O", "O", "O", "O", "Ti", "Ti", "Ti", "Ti", "Ti", "O", "O", "O", "O", "O", "O", "O", "O", "O", "O", "Ti", "Ti", "Ti", "Ti", "Ti", "O", "O", "O", "O", "O", "O", "O", "O", "O", "O", "Ti", "Ti", "Ti", "Ti", "Ti", "O", "O", "O", "O", "O", "Zn", "Zn", "Zn", "Zn", "Zn", "Zn", "Zn", "Zn", "Zn", "Zn", "Zn", "Zn", "Zn", "Zn", "Zn", "Zn", "Zn", "Zn", "Zn", "Zn", "Zn", "Zn", "Zn", "Zn", "Zn", "Zn", "Zn", "Zn", "Zn", "Zn", "Zn", "Zn", "Zn", "Zn", "Zn", "Zn", "Zn", "Zn", "Zn", "Zn", "Zn", "Zn", "Zn", "Zn", "Zn", "Zn", "Zn", "Zn"], "positions_angstrom": [[-3.775, 9.238, 5.5], [-3.775, 13.013, 5.5], [0.001, 1.686, 5.5], [0.001, 5.462, 5.5], [0.001, 9.238, 5.5], [-3.775, 7.588, 6.056], [-3.775, 11.364, 6.056], [0.001, 0.037, 6.056], [0.001, 3.813, 6.056], [0.001, 7.588, 6.056], [-1.887, 7.357, 6.418], [-1.887, 11.133, 6.418], [-5.663, 11.133, 6.418], [1.888, 3.582, 6.418], [-1.887, 3.582, 6.418], [-3.775, 7.643, 7.98], [-3.775, 11.419, 7.98], [0.0, 0.092, 7.98], [0.0, 3.867, 7.98], [0.0, 7.643, 7.98], [-1.887, 7.518, 8.373], [-1.887, 11.294, 8.373], [-5.662, 11.294, 8.373], [1.889, 3.743, 8.373], [-1.887, 3.743, 8.373], [-1.888, 9.439, 8.784], [-5.664, 9.439, 8.784], [1.888, 1.888, 8.784], [1.888, 5.664, 8.784], [-1.888, 5.664, 8.784], [-1.87, 7.547, 10.365], [-1.865, 11.318, 10.361], [-5.639, 11.317, 10.365], [1.902, 3.766, 10.352], [-1.892, 3.768, 10.367], [-1.861, 9.44, 10.769], [-5.644, 9.439, 10.765], [-5.644, 13.221, 10.756], [1.883, 5.662, 10.758], [-1.88, 5.664, 10.771], [-3.752, 9.458, 11.205], [-3.754, 13.227, 11.191], [0.01, 1.898, 11.151], [0.002, 5.666, 11.197], [-3.764, 5.689, 11.211], [-1.869, 9.398, 12.786], [-5.658, 9.344, 12.753], [-5.644, 13.205, 12.732], [1.895, 5.505, 12.728], [-1.867, 5.63, 12.766], [-3.755, 9.465, 13.113], [-3.756, 13.252, 13.11], [0.01, 1.891, 13.059], [0.017, 5.678, 13.128], [-3.754, 5.785, 13.142], [-3.754, 7.523, 13.558], [-3.863, 11.281, 13.628], [-3.706, 15.058, 13.608], [-0.054, 3.644, 13.634], [0.127, 7.431, 13.648], [-0.238, 3.16, 15.689], [1.652, 5.031, 16.211], [-0.926, 5.564, 16.323], [0.907, 7.486, 15.58], [-1.544, 8.097, 16.305], [-3.413, 6.18, 16.328], [-4.038, 8.754, 16.288], [-2.138, 10.628, 16.335], [-4.586, 11.238, 15.588], [-2.752, 13.151, 16.3], [-5.331, 13.678, 16.229], [-7.206, 11.78, 15.67], [0.198, 4.486, 18.543], [2.104, 6.398, 18.536], [-0.393, 7.02, 18.547], [-2.318, 5.119, 18.619], [-1.072, 9.539, 18.623], [-2.969, 7.655, 18.604], [-3.616, 10.204, 18.602], [-1.728, 12.1, 18.603], [-4.255, 12.711, 18.578], [-6.122, 10.846, 18.576], [-4.811, 15.233, 18.434], [-6.745, 13.328, 18.559], [-0.248, 3.064, 20.901], [1.64, 4.951, 20.901], [-0.877, 5.581, 20.901], [1.011, 7.468, 20.901], [-1.506, 8.098, 20.901], [-3.394, 6.21, 20.901], [-4.023, 8.727, 20.901], [-2.135, 10.615, 20.901], [-4.652, 11.244, 20.901], [-2.765, 13.132, 20.901], [-5.282, 13.761, 20.901], [-7.17, 11.874, 20.901], [0.172, 4.532, 23.271], [2.06, 6.42, 23.271], [-0.457, 7.049, 23.271], [-2.345, 5.161, 23.271], [-1.087, 9.566, 23.271], [-2.974, 7.678, 23.271], [-3.604, 10.195, 23.271], [-1.716, 12.083, 23.271], [-4.233, 12.712, 23.271], [-6.121, 10.825, 23.271], [-4.862, 15.23, 23.271], [-6.75, 13.342, 23.271]]}, "run_times": ["search of a film's placings with PET-MAD (108 atoms): 89 s on 16 vCPUs (Intel Xeon).", "r²SCAN+rVV10 relaxation of a slab, 5 runs (48 to 108 atoms): 23 to 597 s each on 16 vCPUs (AMD EPYC, Intel Xeon).", "r²SCAN+rVV10 levels of a slab (108 atoms): 68 s on 16 vCPUs (AMD EPYC)."]}